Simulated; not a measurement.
{"formula": "K2Pb2Te2Se", "space_group": "C2/m", "property": "refractive index and optical absorption", "method": {"name": "r²SCAN+rVV10 by independent particles, moved to HSE06's gap, without excitons, local fields, phonons or spin–orbit coupling", "program": "dft", "known_error": "In our tests on 54 crystals with direct gaps over 1.2 eV, it missed the refractive index measured below the gap by 3% on average, while Abbe numbers were about a quarter too high, and absorption near the edge was often only half the measured."}, "notes": ["If p, d or f levels of Pb and Te form a band edge, spin–orbit coupling mixes them, which can shrink the spread between polarisations.", "The onsets share the error of HSE06's gap. In our tests on 56 compounds of Tl, Pb or Bi, HSE06 without spin–orbit coupling missed the measured gap by 0.5 eV on average, and was usually too wide.", "Coordinates of k are in the reciprocal axes of the conventional cell.", "The remaining notes are on the crystal's structure and ground state.", "Without spin–orbit coupling, the gap in r²SCAN+rVV10 of a compound of Pb, Bi or Po can be far wider than the real one, as it is in PbTe and Bi₂Te₃.", "With spin–orbit coupling a gap in r²SCAN+rVV10 is usually too narrow, so it needn't be nearer the real one than the gap without."], "caution": "Some of these results are doubtful; see the notes after them.", "values": {"refractive_index_at_long_wavelengths": 2.8, "electronic_permittivity": 7.82, "refractive_index_at_589_nm": 3.15, "refractive_index_at_589_nm_by_polarisation": {"along b": 2.92, "at 5° from c": 2.85, "nearly perpendicular to the bc plane": 3.7}, "birefringence_at_long_wavelengths": 0.596, "birefringence_at_589_nm": 0.851, "abbe_number": null, "onset_of_direct_absorption_at_1_per_μm_eV": 1.41, "onset_above_band_gap_eV": 0.26, "onset_of_direct_absorption_at_10_per_μm_eV": 1.97, "direct_absorption_at_589_nm_per_μm": 23, "efficiency_of_an_ideal_solar_cell_0.5_μm_thick_by_direct_absorption_percent": 25.2}, "structure": {"cell": {"a": 16.015, "b": 4.721, "c": 8.059, "beta": 116.21}, "sites": [["K", "4i", 0.4721, 0, 0.2476], ["Pb", "4i", 0.1952, 0, 0.2684], ["Te", "4i", 0.1538, 0, 0.602], ["Se", "2a", 0, 0, 0]], "relaxed_in": "r²SCAN+rVV10", "starting_structure": "a calculated one from the Alexandria database"}, "ground_state": {"method": "r²SCAN+rVV10", "program": "dft", "energy_above_hull_meV_per_atom": 94, "magnetic_order": "none"}, "notes_on_the_results": {"notes": ["Every transition is moved up by 0.19 eV, which makes the least direct gap 1.38 eV, as in HSE06. The band gap in HSE06 is 1.16 eV, and without phonons nothing is absorbed between the two.", "The transition across r²SCAN+rVV10's least direct gap, at the zone-boundary point k = (1, 0, 0), is allowed: its Kane energy 2|p|²/m is 1.87 eV, as a mean over polarisations.", "Some polarisation reaches 1 per μm at 1.38 eV, and at 1.84 eV all of them do, a spread of 0.45 eV. The first polarisation lies at 54° from a and the last along b, 90° apart.", "Up to 8 eV, the mean ε₂, smoothed by 0.1 eV, has peaks of 5.8 at 2.1 eV and 12 at 4.0 eV.", "Light of 589 nm lies above the direct gap, so the index there is the real part of a complex one, which we haven't tested and which can change fast with the wavelength. The mean index doesn't rise from 656 nm to 486, where it is 3.50 and 3.39, so it has no Abbe number.", "Sunlight (AM1.5G) offers 42.0 mA/cm² above the band gap of 1.16 eV, of which a film 500 nm thick on a mirror, with no reflection at its front, absorbs 31.8 by direct transitions. With only the radiative loss of a perfect absorber with that gap, a film's efficiency would be 25.2%.", "Spin–orbit coupling, which is left out, narrows the least direct gap by 0.47 eV, and may move the onsets by as much. A solar cell's efficiency could be far from this one."]}, "run_times": {"this_property": ["HSE06 single point with band energies (7 atoms, 72 k-points, bands at 6 k-points): 25 s on 16 vCPUs (Intel Xeon).", "r²SCAN+rVV10 single point with independent-particle optics (7 atoms, 135 k-points, 94 bands, k·p interpolation between the k-points): 88 s on 4 vCPUs (Intel Xeon).", "r²SCAN+rVV10 single point with independent-particle optics (7 atoms, 135 k-points, 1 k-point for the optics, 13 empty bands): 51 s on 4 vCPUs (Intel Xeon).", "Together these used 16 vCPU-minutes."]}}